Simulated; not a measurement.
{"material": "amorphous SiO₂/largely crystalline HfO₂ with an oxide layer of 50% La and 50% W, at 10.9×10¹⁴ cations/cm²", "family": "thinner and thicker dipole layers between amorphous silica and largely crystalline hafnia", "design": {"dopant": "W", "codopant": "La", "share": 50, "cations": 12}, "added_cations_1e14_per_cm2": {"La": 5.44, "W": 5.44}, "method": "Learned potentials made this structure. NEP89 quenched the two films, and PET-MAD relaxed them, and then, with every mass set to 25 u, melted the middle of the stack at 5000 K, held it at 3200 K for 4.5 ps, cooled it to 1400 K in 9 ps and then to 100 K, and relaxed it. r²SCAN at 500 eV (PAW, Γ point, dipole correction) then relaxed it for up to 12 steps, towards 0.12 eV/Å. Atoms tagged 0 stayed where the potentials put them, and those tagged 2 moved as one body. The undoped stacks' and crystalline oxides' values were calculated beforehand in the DFT code, with the same PAW files. A threshold shift is the vacuum step of a blank, which is the same stack with a layer of HfO₂, less this stack's. The blank's layer has as many cations as this one. What HSE06 adds to the blank is taken from a blank with eight. No cell was tested for whether bonds still join the silica to the hafnia.", "check_against_measurements": "At this dose the method failed its check. With La, Al and Y, mean shifts from the blank were 0.37 V off, where predicting no shift gives 0.29, though the three came out in the measured order. From the stack with no layer, which wasn't the check's zero, they were 0.20 V off. The measured values were interpolated or scaled from other doses, and the other elements and quantities are unchecked at this one. Measured with La alone, in other stacks: −55 mV for each 10¹⁴/cm² (Suarez-Segovia et al., IEEE Electron Device Letters), and −0.35 V from a cap of unknown dose (Sato et al., VLSI Symposium 2008). No measured shift was compared for W.", "limits": "There is no silicon channel, gate metal or fixed charge, and the layer was put at the interface by hand. The potentials have no explicit long-range electrostatics. PET-MAD's energies favour large dipoles more than r²SCAN's do, so it probably exaggerates differences between layers. The slab's free faces can set its gap. The melt's height is fixed by an assumed volume for each oxide, which the added thickness mostly repeats.", "note": "This is one small glass. Its step scatters from glass to glass by 0.6 to 1.2 V, depending on the layer, so only the mean of many is a prediction. A state's shares are as the DFT code divides it among the atoms, and another division would give other shares.", "zero_of_the_shifts": "The blank only adds HfO₂ to HfO₂, which should shift nothing, yet its vacuum step lies 0.41 ± 0.05 V from that of the stack with no layer, for an unknown cause. So the zero of these shifts is unsure by about that much, and those from the blank were mostly more negative than the measured ones.", "threshold_shift_of_all_cells_V": {"mean": -0.725, "standard_error": 0.071, "cells": 125, "mean_from_the_stack_with_no_layer": -0.318}, "r2SCAN": {"vacuum_step_hafnia_less_silica_eV": -0.339, "slab_gap_eV": 2.934, "highest_filled_state_shares": {"O": 0.95, "Si": 0.0, "Hf": 0.05, "W": 0.0, "La": 0.0}, "lowest_empty_state_shares": {"O": 0.4, "Si": 0.02, "Hf": 0.0, "W": 0.55, "La": 0.03}, "threshold_shift_V": -1.552, "largest_force_left_eV_per_angstrom": 0.891, "dopants": {"La": {"effective_coordination_number": 6.01, "oxygen_bond_angstrom": 2.465, "share_of_its_oxygens_on_Si": 0.35, "share_of_its_oxygens_on_Hf": 0.24}, "W": {"effective_coordination_number": 4.29, "oxygen_bond_angstrom": 1.827, "share_of_its_oxygens_on_Si": 0.12, "share_of_its_oxygens_on_Hf": 0.2}}, "Si_O_Si_bridges": 43, "oxygens_on_one_Si": 10, "O_O_bonds": 0}, "structure_from_the_learned_potentials": {"cell_angstrom": [10.5, 10.5, 32.0], "elements": "O Si O O O O O O Si Si O O O Si O O O Si O O Si O O O Si Si O Si Si Si Si O O O O O O Si Si O Si O Si O O O O O Si Si O O O Si O O O Si O O Si O Si O O Si Si O O O O O Hf O O O Hf O O O O O O O O O Hf O Hf O O O O O O O Hf O O O O O Hf O Hf O O O Hf O Hf Hf Hf O O O Hf O Hf Hf O O O Hf Hf O Hf O Hf O O Hf O O O Hf O Hf Hf Hf O Hf O O O O O O O W La O O O W O O O La O W La O W O O O O O O O W La W O O La O O O O O La", "tags": "110000110001111101010001101100011000100010010101110001001001010101101000212111222211222212122122111221111212222212121111211221222122111112122111111111111111111111111111111111111111111", "positions_angstrom": [[9.269, 3.838, 12.416], [2.5, 0.913, 9.438], [7.84, 9.416, 5.732], [8.157, 5.403, 7.521], [1.144, 0.239, 5.979], [3.814, 4.537, 5.719], [3.924, 0.17, 9.112], [6.472, 0.88, 9.814], [5.002, 1.686, 6.254], [2.759, 5.348, 6.682], [5.724, 2.92, 5.508], [4.7, 2.083, 12.497], [1.661, 10.399, 10.416], [6.177, 1.839, 13.267], [6.368, 5.438, 12.323], [4.322, 7.071, 11.96], [7.448, 3.324, 9.03], [9.529, 5.19, 11.489], [1.737, 1.59, 8.101], [1.732, 8.312, 12.08], [8.158, 5.497, 5.894], [0.932, 2.723, 5.781], [3.029, 6.828, 6.1], [9.206, 4.957, 9.935], [7.346, 6.676, 12.849], [9.995, 9.21, 8.784], [5.482, 9.022, 10.472], [0.433, 3.693, 12.829], [6.322, 9.556, 6.298], [4.019, 7.942, 6.716], [8.679, 4.283, 8.572], [5.426, 5.76, 9.997], [3.108, 1.524, 15.372], [1.177, 5.092, 6.581], [6.14, 9.698, 7.916], [0.122, 8.522, 5.736], [1.165, 4.192, 14.131], [4.744, 5.787, 8.578], [5.435, 4.437, 5.963], [9.903, 0.354, 8.834], [4.976, 5.653, 11.523], [5.652, 0.36, 5.638], [0.051, 3.935, 6.359], [3.852, 4.474, 11.746], [9.838, 3.474, 7.753], [5.216, 3.152, 10.107], [8.956, 8.503, 7.772], [10.422, 10.191, 12.239], [0.734, 9.202, 11.238], [6.186, 2.332, 9.129], [4.578, 7.365, 8.153], [5.369, 8.294, 5.884], [9.338, 4.465, 5.405], [5.123, 8.574, 11.999], [8.583, 6.984, 5.494], [2.973, 9.179, 6.626], [0.78, 2.221, 12.322], [1.333, 9.26, 6.583], [5.412, 1.902, 7.8], [2.879, 2.136, 10.522], [9.041, 8.372, 6.15], [5.843, 0.835, 14.517], [1.845, 1.586, 6.481], [7.39, 1.444, 12.362], [5.596, 4.886, 7.525], [4.105, 2.908, 11.225], [5.47, 10.146, 9.314], [3.397, 1.702, 6.072], [10.135, 8.501, 10.25], [3.217, 5.222, 8.265], [0.969, 8.95, 8.139], [6.674, 5.241, 5.264], [6.432, 7.77, 26.309], [6.854, 0.737, 21.022], [10.388, 6.031, 26.683], [1.305, 9.578, 22.641], [8.029, 9.547, 21.368], [1.358, 2.53, 22.878], [2.33, 9.527, 26.73], [5.135, 9.518, 26.679], [2.648, 4.272, 24.906], [10.429, 4.283, 24.719], [4.028, 9.516, 23.068], [6.546, 2.522, 22.78], [2.33, 6.021, 26.724], [7.904, 0.773, 24.918], [6.43, 0.77, 26.306], [7.576, 9.523, 26.736], [0.236, 4.264, 22.611], [10.435, 0.774, 24.722], [6.568, 9.538, 22.834], [10.38, 2.534, 26.673], [2.654, 0.772, 24.915], [6.476, 3.253, 14.112], [5.185, 7.764, 24.721], [7.907, 7.777, 24.925], [2.777, 9.451, 21.264], [4.197, 4.287, 21.032], [9.384, 0.87, 21.055], [5.178, 4.269, 24.713], [2.324, 2.526, 26.725], [1.645, 4.306, 21.09], [5.385, 0.751, 22.56], [3.191, 2.717, 19.178], [2.806, 2.588, 21.246], [10.437, 7.788, 24.73], [10.351, 2.494, 19.088], [7.901, 4.278, 24.913], [3.768, 6.021, 25.196], [7.571, 2.523, 26.724], [9.019, 6.027, 25.209], [1.18, 4.275, 26.303], [2.804, 5.999, 21.361], [5.184, 0.766, 24.718], [1.339, 1.138, 20.838], [5.133, 6.014, 26.675], [5.454, 7.81, 22.582], [7.775, 2.958, 19.264], [0.215, 7.732, 22.633], [8.012, 6.031, 21.361], [5.129, 2.522, 26.672], [4.041, 7.847, 21.122], [4.04, 6.008, 23.026], [1.186, 7.777, 26.313], [1.181, 0.776, 26.307], [8.49, 5.74, 19.218], [3.77, 9.522, 25.201], [7.576, 6.02, 26.734], [9.014, 2.527, 25.199], [9.279, 6.04, 23.035], [10.386, 9.535, 26.694], [3.765, 2.523, 25.195], [4.042, 2.536, 22.986], [9.279, 2.502, 23.052], [9.269, 9.551, 23.015], [7.978, 2.532, 21.322], [1.516, 7.57, 21.005], [6.426, 4.271, 26.301], [0.192, 0.882, 22.633], [9.023, 9.527, 25.213], [2.655, 7.775, 24.918], [5.452, 4.294, 22.628], [1.33, 6.011, 22.911], [4.616, 5.383, 14.478], [6.908, 7.815, 21.026], [1.467, 9.683, 15.121], [0.767, 0.741, 17.658], [3.088, 6.09, 19.229], [6.762, 4.35, 21.022], [0.192, 0.469, 19.315], [5.294, 3.785, 18.873], [4.245, 9.605, 12.796], [4.432, 9.803, 16.558], [9.342, 4.241, 21.126], [9.236, 4.077, 18.674], [7.422, 6.248, 14.437], [10.029, 8.215, 16.796], [1.897, 7.782, 17.609], [9.324, 1.291, 11.043], [3.418, 4.656, 17.026], [4.672, 0.892, 15.979], [10.489, 7.419, 19.008], [0.369, 7.212, 14.447], [1.016, 8.119, 15.841], [8.755, 6.487, 12.08], [0.651, 5.093, 11.76], [5.256, 1.93, 17.279], [9.319, 9.776, 19.207], [4.929, 6.993, 17.4], [9.384, 7.741, 21.1], [3.933, 0.679, 21.106], [6.211, 4.877, 14.906], [2.24, 0.297, 13.254], [3.317, 6.426, 17.455], [6.563, 6.058, 22.842], [6.228, 4.62, 16.606], [1.695, 3.042, 17.53], [1.431, 9.616, 19.595], [6.598, 8.08, 12.613], [2.614, 6.897, 15.591], [0.42, 4.949, 18.432], [8.932, 3.894, 16.989], [2.207, 6.274, 13.384]]}, "structure_after_r2SCAN": {"cell_angstrom": [10.5, 10.5, 32.0], "elements": "O Si O O O O O O Si Si O O O Si O O O Si O O Si O O O Si Si O Si Si Si Si O O O O O O Si Si O Si O Si O O O O O Si Si O O O Si O O O Si O O Si O Si O O Si Si O O O O O Hf O O O Hf O O O O O O O O O Hf O Hf O O O O O O O Hf O O O O O Hf O Hf O O O Hf O Hf Hf Hf O O O Hf O Hf Hf O O O Hf Hf O Hf O Hf O O Hf O O O Hf O Hf Hf Hf O Hf O O O O O O O W La O O O W O O O La O W La O W O O O O O O O W La W O O La O O O O O La", "tags": "110000110001111101010001101100011000100010010101110001001001010101101000212111222211222212122122111221111212222212121111211221222122111112122111111111111111111111111111111111111111111", "positions_angstrom": [[9.081, 3.92, 12.37], [2.479, 0.922, 9.447], [7.84, 9.416, 5.732], [8.157, 5.403, 7.521], [1.144, 0.239, 5.979], [3.814, 4.537, 5.719], [3.924, 0.224, 9.103], [6.484, 0.895, 9.817], [5.002, 1.686, 6.254], [2.759, 5.348, 6.682], [5.724, 2.92, 5.508], [4.587, 2.166, 12.546], [1.69, 10.363, 10.407], [5.981, 1.963, 13.472], [6.288, 5.503, 12.289], [4.199, 7.15, 11.885], [7.448, 3.324, 9.03], [9.414, 5.283, 11.488], [1.737, 1.59, 8.101], [1.614, 8.37, 12.136], [8.158, 5.497, 5.894], [0.932, 2.723, 5.781], [3.029, 6.828, 6.1], [9.2, 5.006, 9.914], [7.218, 6.761, 12.838], [9.995, 9.21, 8.784], [5.452, 9.023, 10.409], [0.205, 3.798, 12.903], [6.322, 9.556, 6.298], [4.019, 7.942, 6.716], [8.679, 4.283, 8.572], [5.373, 5.753, 10.01], [2.831, 1.739, 14.945], [1.177, 5.092, 6.581], [6.14, 9.698, 7.916], [0.122, 8.522, 5.736], [0.664, 4.3, 14.339], [4.744, 5.787, 8.578], [5.435, 4.437, 5.963], [9.903, 0.354, 8.834], [4.87, 5.714, 11.536], [5.652, 0.36, 5.638], [0.051, 3.935, 6.359], [3.76, 4.517, 11.699], [9.838, 3.474, 7.753], [5.178, 3.131, 10.112], [8.956, 8.503, 7.772], [10.28, 10.252, 12.072], [0.665, 9.221, 11.197], [6.167, 2.348, 9.135], [4.578, 7.365, 8.153], [5.369, 8.294, 5.884], [9.338, 4.465, 5.405], [5.026, 8.629, 11.94], [8.583, 6.984, 5.494], [2.973, 9.179, 6.626], [0.634, 2.366, 12.365], [1.333, 9.26, 6.583], [5.412, 1.902, 7.8], [2.826, 2.134, 10.558], [9.041, 8.372, 6.15], [5.591, 0.985, 14.724], [1.845, 1.586, 6.481], [7.226, 1.574, 12.589], [5.596, 4.886, 7.525], [4.05, 2.956, 11.235], [5.456, 10.172, 9.299], [3.397, 1.702, 6.072], [10.145, 8.435, 10.207], [3.217, 5.222, 8.265], [0.969, 8.95, 8.139], [6.674, 5.241, 5.264], [5.041, 8.586, 25.732], [5.484, 1.558, 20.477], [8.998, 6.847, 26.106], [-0.077, 10.353, 22.042], [6.613, 10.355, 20.853], [-0.034, 3.32, 22.281], [0.939, 10.343, 26.153], [3.744, 10.335, 26.102], [1.258, 5.088, 24.329], [9.038, 5.099, 24.143], [2.642, 10.342, 22.48], [5.184, 3.331, 22.224], [0.94, 6.838, 26.147], [6.514, 1.589, 24.342], [5.04, 1.586, 25.729], [6.186, 10.34, 26.159], [-1.121, 5.08, 22.037], [9.045, 1.59, 24.146], [5.183, 10.345, 22.293], [8.99, 3.351, 26.097], [1.264, 1.588, 24.338], [6.164, 3.42, 14.28], [3.795, 8.58, 24.144], [6.516, 8.593, 24.348], [1.385, 10.301, 20.657], [2.836, 5.039, 20.551], [8.033, 1.604, 20.444], [3.787, 5.085, 24.136], [0.934, 3.342, 26.148], [0.296, 5.116, 20.55], [3.995, 1.571, 22.006], [1.848, 3.543, 18.623], [1.432, 3.386, 20.696], [9.046, 8.604, 24.153], [9.156, 3.34, 18.574], [6.51, 5.094, 24.336], [2.378, 6.837, 24.619], [6.181, 3.34, 26.148], [7.628, 6.843, 24.632], [-0.21, 5.092, 25.726], [1.435, 6.809, 20.8], [3.793, 1.582, 24.141], [0.034, 1.84, 20.282], [3.743, 6.831, 26.098], [4.042, 8.62, 22.006], [6.584, 3.731, 18.733], [-1.174, 8.537, 22.035], [6.63, 6.857, 20.767], [3.739, 3.338, 26.095], [2.632, 8.68, 20.542], [2.673, 6.843, 22.45], [-0.204, 8.593, 25.736], [-0.209, 1.592, 25.731], [7.16, 6.52, 18.612], [2.38, 10.339, 24.625], [6.186, 6.836, 26.157], [7.624, 3.343, 24.623], [7.895, 6.87, 22.421], [8.996, 10.351, 26.117], [2.374, 3.339, 24.618], [2.661, 3.313, 22.44], [7.911, 3.303, 22.46], [7.888, 10.36, 22.458], [6.648, 3.308, 20.786], [0.108, 8.336, 20.374], [5.036, 5.087, 25.724], [-1.185, 1.654, 22.046], [7.632, 10.343, 24.637], [1.265, 8.591, 24.341], [4.11, 5.098, 22.087], [-0.048, 6.841, 22.35], [4.489, 5.671, 14.219], [5.507, 8.63, 20.466], [0.731, 10.25, 14.678], [-0.383, 1.673, 17.02], [1.943, 6.724, 18.74], [5.435, 5.129, 20.463], [-1.047, 1.334, 18.633], [3.996, 4.511, 18.477], [4.186, 9.726, 12.679], [3.719, 10.252, 16.748], [8.022, 5.058, 20.516], [7.966, 4.887, 18.155], [7.205, 6.44, 14.447], [9.078, 8.984, 16.032], [0.791, 8.303, 17.156], [9.096, 1.348, 11.167], [2.404, 5.504, 16.398], [4.181, 1.217, 15.98], [9.148, 8.309, 18.384], [-0.052, 7.359, 14.261], [0.209, 8.723, 15.404], [8.621, 6.568, 12.053], [0.513, 5.199, 11.892], [4.387, 2.479, 17.21], [8.097, 10.707, 18.339], [4.183, 7.463, 17.411], [7.991, 8.614, 20.471], [2.589, 1.498, 20.525], [5.963, 5.108, 14.982], [2.187, 0.477, 13.04], [2.507, 7.192, 17.058], [5.192, 6.871, 22.248], [5.363, 5.129, 16.608], [0.423, 3.986, 16.924], [0.134, 10.398, 18.901], [6.487, 8.164, 12.57], [2.279, 8.008, 15.272], [-0.897, 5.811, 17.942], [7.806, 4.572, 16.404], [2.054, 6.486, 13.551]]}, "run_times": ["melt and quench of 2 cells with the learned potential PET-MAD, 64 runs (183 atoms): 2,870 to 6,989 s each on 4 vCPUs (AMD EPYC, Intel Xeon).", "r²SCAN relaxation, 127 runs (183 atoms): 169 to 1,057 s each on 16 vCPUs (AMD EPYC, Intel Xeon).", "HSE06 single point, 3 runs (183 atoms): 567 to 1,254 s each on 16 vCPUs (AMD EPYC, Intel Xeon)."]}